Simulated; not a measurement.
{"formula": "GaAsO4", "space_group": "C222_1", "property": "Bader charges", "method": {"name": "r²SCAN, with Bader's analysis of the density", "program": "our DFT code", "known_error": "In our tests on over 100 crystals, our DFT code's and VASP's mean charges of an element differed by 0.01 e in the median, and by about 0.3 e at most, in perchlorates, where our DFT code's match a calculation with all the electrons."}, "notes": ["A Bader charge is not an oxidation state: in a salt it's usually smaller, and in an alloy it also counts how the atoms share the space.", "Our own script averages the atoms' charges, and gives any maximum of the density on a bond between two like atoms of a non-metal or metalloid to those atoms.", "The remaining notes are on the crystal's structure and ground state.", "A real form can lie above another if it is made at high pressure or temperature. DFT can also misrank two forms, as r²SCAN puts rutile above anatase, and hcp Co above bcc.", "The gap in r²SCAN is typically 20 to 30% too narrow, by our tests."], "caution": "The crystal's structure or ground state is in some doubt; see the notes after the results.", "structure": {"cell": {"a": 7.045, "b": 7.067, "c": 7.144}, "sites": [["Ga", "4a", 0.1755, 0, 0], ["As", "4b", 0, 0.3291, 0.25], ["O", "8c", 0.0215, 0.2025, 0.0515], ["O", "8c", 0.1922, 0.4671, 0.282]], "relaxed_in": "r²SCAN", "starting_structure": "a calculated one from the Materials Project"}, "values": {"mean_charges_e": {"Ga": 2.03, "As": 2.9, "O": -1.23}, "mean_basin_volumes_Å3": {"Ga": 8.8, "As": 7.6, "O": 17.9}}, "ground_state": {"method": "r²SCAN", "program": "our DFT code", "energy_above_hull_meV_per_atom": 13, "magnetic_order": "none"}, "notes_on_the_results": {"notes": ["The remaining notes are on the crystal's structure and ground state.", "The crystal lies 13 meV per atom above another structure of this formula, a measured one (COD 1518033) in space group P3_121."]}, "run_times": {"this_property": ["Our DFT code, r²SCAN single point with Bader charges (12 atoms, 216 k-points): 22 s on 4 vCPUs (AMD EPYC)."]}}